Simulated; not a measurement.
{"formula": "Sr2InTaO6", "space_group": "C2/m", "property": "Seebeck coefficient against doping and temperature", "of": {"carriers": "electrons"}, "method": {"name": "Boltzmann equation at a constant relaxation time, on HSE06's bands with spin–orbit coupling, as our own script fitted them to its levels and r²SCAN's", "program": "The DFT code and BoltzTraP2 26.3.1"}, "notes": ["BoltzTraP2 interpolated the bands from 337 k-points that symmetry leaves distinct, and misses further points near the edges by about 1 meV.", "Each mass is that of one parabolic band with as many electrons and the same conductivity or Seebeck coefficient.", "The values without an axis are for grains of all orientations side by side. In so low a symmetry the axes are the conductivity's principal ones, which are found anew at each doping and temperature.", "While one sign of carrier conducts, the coefficient depends on how the relaxation time changes with energy, and not on its length. The second set of values has scattering in proportion to the density of states, which in doped crystals missed measurements by more, nearly always falling short, and sometimes had the wrong sign.", "Doping only moves the Fermi level in the static crystal's bands, which is crude at 10²¹ per cm³. Phonon drag and polarons are left out, and whether the crystal can be so doped or so heated isn't calculated.", "The remaining notes are on the crystal's structure and ground state.", "In a wide-gap oxide of Ti, V, Nb, Ta, Mo or W, the gap in r²SCAN is typically 0 to 15% below the measured edge of absorption, by our tests."], "caution": "Some of these results are doubtful; see the notes after them.", "values": {"net_doping_per_cm3": [1e+18, 1e+19, 1e+20, 1e+21], "seebeck_coefficient_microvolt_per_K": {"300 K": [-434, -241, -85, -58], "600 K": [-533, -337, -162, -90], "900 K": [-623, -426, -243, -125]}, "seebeck_coefficient_with_scattering_by_density_of_states_microvolt_per_K": {"300 K": [-380, -191, -47, 65], "600 K": [-469, -273, -95, 39], "900 K": [-539, -342, -154, 0]}, "seebeck_coefficient_by_axis_microvolt_per_K": {"best conducting": {"300 K": [-435, -243, -88, -61], "600 K": [-536, -341, -166, -94], "900 K": [-626, -430, -246, -127]}, "second": {"300 K": [-433, -240, -84, -69], "600 K": [-534, -339, -165, -106], "900 K": [-632, -435, -253, -140]}, "third": {"300 K": [-432, -239, -82, -37], "600 K": [-526, -330, -153, -63], "900 K": [-609, -412, -227, -98]}}, "conductivity_over_relaxation_time_1e18_per_ohm_m_s": {"300 K": [0.042, 0.42, 3.8, 19], "600 K": [0.036, 0.36, 3.2, 16], "900 K": [0.025, 0.24, 2.2, 12]}, "conductivity_over_relaxation_time_by_axis_1e18_per_ohm_m_s": {"best conducting": {"300 K": [0.046, 0.45, 4.2, 23], "600 K": [0.04, 0.4, 3.6, 19], "900 K": [0.028, 0.27, 2.5, 15]}, "second": {"300 K": [0.042, 0.41, 3.7, 20], "600 K": [0.036, 0.36, 3.2, 17], "900 K": [0.025, 0.25, 2.2, 14]}, "third": {"300 K": [0.04, 0.39, 3.5, 14], "600 K": [0.033, 0.33, 2.9, 12], "900 K": [0.021, 0.21, 1.9, 9.2]}}, "fermi_level_above_the_conduction_band_bottom_eV": {"300 K": [-0.06, 0.0, 0.11, 0.34], "600 K": [-0.19, -0.07, 0.08, 0.29], "900 K": [-0.37, -0.19, 0.0, 0.23]}, "conductivity_mass_in_electron_masses": {"300 K": [0.67, 0.67, 0.74, 1.5], "600 K": [0.77, 0.78, 0.87, 1.8], "900 K": [1.1, 1.2, 1.3, 2.3]}, "seebeck_mass_in_electron_masses": {"300 K": [0.63, 0.63, 0.64, 2.0], "600 K": [0.68, 0.68, 0.73, 1.6], "900 K": [0.91, 0.92, 0.99, 1.6]}, "highest_power_factor_over_relaxation_time_1e10_W_per_m_K2_s": {"300 K": 6.4, "600 K": 13, "900 K": 19}, "doping_at_that_power_factor_per_cm3": {"300 K": 1e+21, "600 K": 1e+21, "900 K": 1e+21}, "seebeck_coefficient_at_that_power_factor_microvolt_per_K": {"300 K": -58, "600 K": -90, "900 K": -125}, "with_a_coefficient_of_at_least_100_microvolt_per_K": {"highest_power_factor_over_relaxation_time_1e10_W_per_m_K2_s": {"300 K": 3.1, "600 K": 10}, "doping_at_that_power_factor_per_cm3": {"300 K": 4e+19, "600 K": 4e+20}, "seebeck_coefficient_at_that_power_factor_microvolt_per_K": {"300 K": -138, "600 K": -100}}, "gap_of_these_bands_eV": 5.71}, "structure": {"cell": {"a": 9.923, "b": 5.746, "c": 5.785, "beta": 125.39}, "sites": [["Sr", "4i", 0.2495, 0, 0.7412], ["In", "2a", 0, 0, 0], ["Ta", "2d", 0, 0.5, 0.5], ["O", "4i", 0.261, 0, 0.1848], ["O", "8j", 0.0415, 0.2585, 0.3029]], "relaxed_in": "r²SCAN", "starting_structure": "a calculated one from the Materials Project"}, "ground_state": {"method": "r²SCAN", "program": "dft", "energy_above_hull_meV_per_atom": 0, "magnetic_order": "none"}, "notes_on_the_results": {"notes": ["The bands are r²SCAN's, corrected by a fit to HSE06's own levels at 58 k-points. Near the edges the fit misses a point that is left out of it by about 6 meV, on average.", "The bands have a gap of 5.71 eV, against a gap of 4.66 eV in r²SCAN with spin–orbit coupling.", "Within 0.3 eV of their bottom, the conduction bands have minima at the zone-boundary point k = (1, 0, 0) (one valley). Here k is in the reciprocal axes of the conventional cell. Valleys with a barrier of under 15 meV between them count as one.", "The highest power factor is sought among the dopings of 10¹⁷ to 10²¹ per cm³ that give the coefficient the carriers' own sign, and leave the Fermi level within 0.5 eV of the gap. At 300, 600 and 900 K it is still rising at one of those limits. At 300 and 600 K its coefficient is under 100 μV/K in size, so the carriers' own conduction of heat would leave a poor thermoelectric."], "on_the_method": {"known_error": "In our only tests with gaps over 1 eV in r²SCAN, on three oxides and TiCoSb, whose gaps reach 2.2 eV, it fell short of all 14 measured coefficients, typically by a third."}}, "run_times": {"this_property": ["r²SCAN+SOC single point with band energies, 6 runs (10 atoms, 4×4×4 k-mesh): from 10 s (bands at 18 k-points) to 21 s (bands at 115 k-points) on 16 vCPUs (AMD EPYC), summing to 86 s.", "Gaussian-process model of a hybrid's correction to the bands, 3 runs: 2 to 3 s each on 4 vCPUs (AMD EPYC), summing to 8 s.", "HSE06+SOC single point with band energies, 2 runs (10 atoms, 3×3×3 k-mesh, light settings): 60 s (bands at 20 k-points) and 84 s (bands at 28 k-points) on 16 vCPUs (AMD EPYC).", "BoltzTraP2, band interpolation and Boltzmann transport (10 atoms, 13 bands, 337 irreducible k-points): 9 s on 4 vCPUs (AMD EPYC).", "BoltzTraP2, band interpolation and search for valleys (10 atoms, 13 bands, 337 irreducible k-points): 5 s on 4 vCPUs (AMD EPYC).", "Together these used 63 vCPU-minutes."]}}